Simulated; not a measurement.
{"formula": "Sr2Cu2CoAlO7", "space_group": "Ima2", "property": "orbital make-up of the electronic states", "method": {"name": "r²SCAN+U (U = 3 eV on Cu and 2.3 eV on Co), with Löwdin's projections of the states", "program": "our DFT code", "known_error": "In our tests on eleven compounds of Cr to Ni, VASP's U, which acts on other orbitals than our DFT code's, gave the d states 1 to 9 points more of the valence edge, in one made the lowest empty state another band's, and moved the d states' centre up by up to 0.4 eV and the anion's p down by up to 0.6 in the five where those were compared, while another choice of orbitals often changes a share by 10 to 60% of itself."}, "notes": ["Our DFT code projects the states on free atoms' orbitals, made orthogonal by Löwdin's method, and our own script averages over energy, so counts and shares are approximate.", "A shell's centre is the mean energy of the middle 80% of its filled states, over all its element's atoms, and its marks are the means around their 10% and 90% points. Its count includes its share of the bonds, so a formally empty shell has one too.", "What a shell has below the lowest energy that is counted, as in the 2s bands of N, O and F, is left out, so its count can be short.", "Energies are from the valence-band top, and states are counted down to −12 eV. A shell may have gaps between its marks, so its centre is a mean and needn't be a level. Weight in a distant band can pull a mark far out, and the centre too.", "The U lowers the filled states of the shell that it acts on and raises the empty ones, so these figures depend on its size.", "The shares of the highest filled and the lowest empty state are means over any states that are degenerate with them. Those within 0.3 eV can differ, since a flatter band nearby can outweigh that state.", "The rest of the states lies in shells that aren't named, such as most elements' outer s, or in no orbital, as between the atoms. Most metals' empty p shells aren't projected on, so their neighbours' counts and shares take in part of that weight.", "The empty d shell of Sr is projected on for the shares, and not for the counts.", "The d shell of Sr is wide enough to take in part of the neighbours' states, so its weight in the filled states can be too high.", "The remaining notes are on the crystal's structure and ground state.", "In our tests on ten oxides and oxychlorides of divalent Cu, the gap in r²SCAN with a U missed measured ones by 0.4 eV on average, and was from 1.0 too narrow to 0.4 too wide.", "r²SCAN+U can choose the wrong magnetic order, or give one to a crystal that really has none.", "Where Cu is beyond divalent, the gap and the moments can be false: r²SCAN with a U gave both to LaCuO₃, whose films are paramagnetic metals (Wang et al., arXiv:2504.07369, 2025)."], "caution": "The crystal's structure or ground state is in some doubt; see the notes after the results.", "structure": {"cell": {"a": 22.619, "b": 5.338, "c": 5.288}, "sites": [["Sr", "8c", 0.1497, 0.0099, 0], ["Cu", "8c", 0.0604, 0.5006, 0.007], ["Co", "4b", 0.25, 0.561, 0.9644], ["Al", "4a", 0, 0, 0.0065], ["O", "4b", 0.25, 0.6083, 0.6057], ["O", "8c", 0.0542, 0.1781, 0.1853], ["O", "8c", 0.0549, 0.6772, 0.3303], ["O", "8c", 0.1724, 0.025, 0.515]], "relaxed_in": "r²SCAN+U (U = 3 eV on Cu and 2.3 eV on Co)", "starting_structure": "a calculated one from the Materials Project"}, "values": {"filled_shells": {"Cu 3d": {"electrons_per_atom": 9.2, "centre_eV": -3.86, "lower_mark_eV": -5.9, "upper_mark_eV": -1.7}, "Co 3d": {"electrons_per_atom": 6.9, "centre_eV": -4.44, "lower_mark_eV": -6.3, "upper_mark_eV": -1.1}, "Al 3p": {"electrons_per_atom": 0.7, "centre_eV": -4.48, "lower_mark_eV": -6.3, "upper_mark_eV": -2.0}, "O 2p": {"electrons_per_atom": 5.2, "centre_eV": -2.77, "lower_mark_eV": -5.6, "upper_mark_eV": -0.9}}, "shares_within_0.3_eV_of_the_valence_band_top_percent": {"O 2p": 63, "Co 3d": 31, "Sr 4d": 2, "Cu 3d": 1, "the rest": 3}, "shares_within_0.3_eV_of_the_conduction_band_bottom_percent": {"Cu 3d": 48, "O 2p": 28, "Co 3d": 17, "Sr 4d": 1, "Al 3p": 1, "the rest": 6}, "shares_of_the_highest_filled_state_percent": {"O 2p": 65, "Co 3d": 28, "Cu 3d": 2, "Sr 4d": 2, "the rest": 3}, "shares_of_the_lowest_empty_state_percent": {"Cu 3d": 60, "O 2p": 30, "the rest": 9}}, "ground_state": {"method": "r²SCAN+U", "program": "our DFT code", "energy_above_hull_meV_per_atom": 81, "magnetic_order": "antiferromagnetic"}, "notes_on_the_results": {"notes": ["The remaining notes are on the crystal's structure and ground state.", "The electrons with a U may settle in several states, and this is the lowest that a search found in this cell."]}, "run_times": {"this_property": ["Our DFT code, r²SCAN+U single point with density of states, 2 runs (26 atoms, 5×5×5 k-mesh, 11×11×11 k-mesh for the density of states, spin-polarised): 8.2 to 8.8 min each on 16 vCPUs (AMD EPYC).", "Of these, the runs added for the analysis of the shells (methods run: r²SCAN+U) used 2.2 vCPU-hours.", "Of these, the runs added for the analysis of the band edges (methods run: r²SCAN+U) used 2.3 vCPU-hours.", "A calculation may also rest on runs that weren't added for it."]}}